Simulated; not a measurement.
{"formula": "Ba2CaPt4Bi3", "space_group": "P-4m2", "property": "optical response and colour of a metal", "method": {"name": "r²SCAN+rVV10", "program": "dft", "known_error": "In our tests on 21 metals, its reflectance near 633 nm missed the measured one by 4 percentage points in the median, but by 19 to 28 in copper, TiN and AuAl₂, and in an earlier test by 38 in VN."}, "notes": ["The spectrum is that of independent particles, without local fields or spin–orbit coupling. The free electrons' damping isn't calculated, but taken as 0.1 eV. The transitions between bands are smeared by 0.1 eV, and their lifetimes, which would smooth peaks and dips, are left out.", "A reflectance is a flat surface's at normal incidence, and the colour is that of its mirror reflection in daylight. They and ε are means over polarisations. The film is free-standing and has that mean ε, and the sunlight is AM1.5G. The sphere is far smaller than the wavelength, and a value for a range is a mean over photon energy.", "The lowest plasmon is taken as the first energy at which ε₁ rises through zero with an ε₂ under 2, or under 5 if that zero is sharp. The strongest peak of energy loss can lie far higher. Over 8 eV ε₁ often grazes zero, so the plasmon can be many eV wide, and another zero could have counted. Its energy hasn't been tested against measurement."], "structure": {"cell": {"a": 4.838, "c": 11.163}, "sites": [["Ba", "2g", 0, 0.5, 0.2679], ["Ca", "1a", 0, 0, 0], ["Pt", "1c", 0.5, 0.5, 0.5], ["Pt", "1d", 0, 0, 0.5], ["Pt", "2g", 0, 0.5, 0.8655], ["Bi", "1b", 0.5, 0.5, 0], ["Bi", "2g", 0, 0.5, 0.6208]], "relaxed_in": "r²SCAN+rVV10", "starting_structure": "a calculated one from the Alexandria database"}, "values": {"unscreened_plasma_energy_of_free_electrons_eV": 3.2, "least_unscreened_plasma_energy_over_polarisations_eV": 2.0, "polarisation_of_plasmon_and_onset": "across c", "lowest_plasmon_eV": 11.43, "interband_onset_eV": null, "reflectance_percent": {"450 nm": 41, "550 nm": 46, "633 nm": 53, "650 nm": 54}, "permittivity_at_633_nm": {"ε1": 1.3, "ε2": 15}, "interband_ε2": {"0.5 eV": 44, "0.75 eV": 36, "1 eV": 20, "1.25 eV": 15, "1.5 eV": 13, "2 eV": 15, "3 eV": 11, "5 eV": 7.7}, "colour_CIELAB": {"L*": 74, "a*": 3, "b*": 6, "C*": 7}, "sunlight_absorbed_by_an_opaque_piece_percent": 50, "daylight_through_a_10_nm_film_percent": 32, "width_of_hyperbolic_range_eV": 0.0, "absorption_of_a_small_sphere_in_water_um2_per_um3": {"400 to 700 nm": 18, "700 to 1350 nm": 6.9}, "mean_interband_ε2_from_800_to_2500_nm": 25}, "ground_state": {"method": "r²SCAN+rVV10", "program": "dft", "energy_above_hull_meV_per_atom": 109, "magnetic_order": "none"}, "notes_on_the_results": {"notes": ["The free electrons' plasma energy is 3.20 eV (3.7 across c and 2.0 along c). The plasmon is given for light polarised across c, where the crystal conducts best. That polarisation's ε₁ first rises through zero at 1.13 eV, but with an ε₂ of 13 that is too damped to count as a plasmon. The lowest zero that is sharp, or has little loss, is the plasmon at 11.43 eV.", "Up to 8 eV, the mean ε₂ of the transitions between bands has local peaks of 49 at 0.6 eV and 19 at 1.8 eV. For light polarised across c, the ε₂ of the transitions between bands is already over 1 at 0.3 eV, the lowest energy that is looked at, so no onset is given. A clear window, in which it stays under 1 just above the plasmon, is looked for only where the plasmon lies under 5 eV.", "At 633 nm, by axis, ε is 6.3 + 18i across c and −8.6 + 10i along c. Depending on the polarisation, it reflects 47% across c and 65% along c, a contrast of 17 points by the unrounded values.", "The absorption of a small sphere of it in water has no strong, clear peak between 0.5 and 5 eV, but rises to 51 μm² per μm³ by 5 eV. The sphere's plasmon needs ε₁ near −3.5 and a small ε₂.", "From 1.52 eV to 2.29 eV, ε₁ is negative for one polarisation and positive for another, and that is the widest of several such stretches. But to count as hyperbolic it has to be larger in size than ε₂ in both, and no such range is 0.05 eV wide. Within that stretch it comes nearest at 1.82 eV, where ε is 8.8 + 18i across c and −11 + 21i along c."]}, "run_times": {"this_property": ["r²SCAN+rVV10 single point with independent-particle optics (10 atoms, 256 k-points, 128-point k-mesh for the optics, 183 bands, k·p interpolation between the k-points): 1.8 min on 4 vCPUs (AMD EPYC)."]}}